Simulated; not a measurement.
{"formula": "NaBNH5", "space_group": "Pbca", "property": "Bader charges", "method": {"name": "r²SCAN+rVV10, with Bader's analysis of the density", "program": "our DFT code", "known_error": "In our tests on over 100 crystals, our DFT code's and VASP's mean charges of an element differed by 0.01 e in the median, and by about 0.3 e at most, in perchlorates, where our DFT code's match a calculation with all the electrons."}, "notes": ["Sites are numbered by element in the order of the structure's list, and are given only where an element's atoms differ by 0.05 e or more.", "A Bader charge is not an oxidation state: in a salt it's usually smaller, and in an alloy it also counts how the atoms share the space.", "Our own script averages the atoms' charges, and gives any maximum of the density on a bond between two like atoms of a non-metal or metalloid to those atoms.", "The remaining notes are on the crystal's structure and ground state.", "The gap in r²SCAN+rVV10 is typically 20 to 30% too narrow, by our tests."], "values": {"mean_charges_e": {"Na": 0.87, "B": 1.95, "N": -1.48, "H": -0.27}, "charges_of_unlike_sites_e": {"H1": -0.68, "H2": -0.68, "H3": -0.69, "H4": 0.36, "H5": 0.35}, "mean_basin_volumes_Å3": {"Na": 9.2, "B": 3.0, "N": 17.5, "H": 8.2}}, "structure": {"cell": {"a": 5.531, "b": 7.218, "c": 14.15}, "sites": [["Na", "8c", 0.0791, 0.0403, 0.1679], ["B", "8c", 0.053, 0.5914, 0.8577], ["N", "8c", 0.236, 0.0756, 0.9275], ["H", "8c", 0.006, 0.5648, 0.1701], ["H", "8c", 0.116, 0.6832, 0.788], ["H", "8c", 0.1345, 0.1658, 0.6106], ["H", "8c", 0.1819, 0.2013, 0.9518], ["H", "8c", 0.22, 0.5013, 0.9859]], "relaxed_in": "r²SCAN+rVV10", "starting_structure": "a measured one from the Crystallography Open Database"}, "ground_state": {"method": "r²SCAN+rVV10", "program": "our DFT code", "energy_above_hull_meV_per_atom": 36, "magnetic_order": "none"}, "notes_on_the_results": {"notes": ["The remaining notes are on the crystal's structure and ground state.", "Its volume ends 7% smaller than in the measured structure from which it began. The calculation leaves out thermal and zero-point expansion."]}, "run_times": {"this_property": ["Our DFT code, r²SCAN+rVV10 single point with Bader charges (64 atoms, 105 k-points): 28 s on 16 vCPUs (AMD EPYC)."]}}